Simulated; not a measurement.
{"formula": "Sc2Rh4Pd2B", "space_group": "I4/mmm", "property": "orbital make-up of the electronic states", "method": {"name": "r²SCAN, with Löwdin's projections of the states", "program": "our DFT code", "known_error": "In our tests on 61 crystals, our DFT code and VASP agreed within 0.05 eV on a centre and 1 point on a share nine times in ten, but another choice of orbitals often changes a share by 10 to 60% of itself, and typically moves a centre by 0.1 eV, or by 0.3 for an early metal's d and 0.7 for a metal's p."}, "notes": ["Our DFT code projects the states on free atoms' orbitals, made orthogonal by Löwdin's method, and our own script averages over energy, so counts and shares are approximate.", "A shell's centre is the mean energy of the middle 80% of its filled states, over all its element's atoms, and its marks are the means around their 10% and 90% points. Its count includes its share of the bonds, so a formally empty shell has one too.", "Energies are from the Fermi level, and states are counted down to −12 eV, or −17 for Sc 3d and B 2p. A shell may have gaps between its marks, so its centre is a mean and needn't be a level. Weight in a distant band can pull a mark far out, and the centre too.", "Densities of states are of both spins, and are converged to about 5%, except beside narrow peaks and in dips. Those at the Fermi level are averaged over about 0.1 eV, so beside a steep edge they take in its tail.", "The rest of the states lies in shells that aren't named, such as most elements' outer s, or in no orbital, as between the atoms. Most metals' empty p shells aren't projected on, so their neighbours' counts and shares take in part of that weight.", "The d shell of Sc is wide enough to take in part of the neighbours' states, so its weight in the filled states and at the Fermi level can be too high."], "caution": "The crystal's structure or ground state is in some doubt; see the notes after the results.", "values": {"filled_shells": {"Sc 3d": {"electrons_per_atom": 1.7, "centre_eV": -2.32, "lower_mark_eV": -4.6, "upper_mark_eV": -0.4}, "Rh 4d": {"electrons_per_atom": 8.3, "centre_eV": -2.4, "lower_mark_eV": -4.7, "upper_mark_eV": -0.7}, "Pd 4d": {"electrons_per_atom": 9.2, "centre_eV": -3.46, "lower_mark_eV": -5.1, "upper_mark_eV": -1.4}, "B 2p": {"electrons_per_atom": 2.4, "centre_eV": -4.68, "lower_mark_eV": -6.1, "upper_mark_eV": -1.2}}, "states_at_the_fermi_level_per_eV_per_atom": 0.72, "mean_states_per_eV_per_atom_in_ranges_from_the_fermi_level": {"−1.5 to 0 eV": 1.08, "−0.3 to 0 eV": 0.83, "0 to 0.3 eV": 0.6, "0 to 1.5 eV": 0.24}, "shares_at_the_fermi_level_percent": {"Rh 4d": 64, "Pd 4d": 17, "Sc 3d": 7, "B 2p": 2, "the rest": 10}, "states_at_the_fermi_level_per_eV_per_atom_of_its_element": {"Sc 3d": 0.22, "Rh 4d": 1.03, "Pd 4d": 0.55, "B 2p": 0.15}}, "structure": {"cell": {"a": 5.677, "c": 8.003}, "sites": [["Sc", "4d", 0, 0.5, 0.25], ["Rh", "8h", 0.2561, 0.2561, 0], ["Pd", "4e", 0, 0, 0.2606], ["B", "2a", 0, 0, 0]], "relaxed_in": "r²SCAN", "starting_structure": "a calculated one from the Alexandria database"}, "ground_state": {"method": "r²SCAN", "program": "our DFT code", "energy_above_hull_meV_per_atom": 23, "magnetic_order": "ferromagnetic", "kind_of_order_is_decided_in_this_method": false}, "notes_on_the_results": {"notes": ["Within 1.5 eV of the Fermi level the density of states, per eV and atom and averaged over about 0.1 eV, is highest (1.63) at −1.45 eV. Within 1.5 eV of the Fermi level it is lowest (0.040) at +1.25 eV.", "The remaining notes are on the crystal's structure and ground state.", "The magnetic order is undecided, since the lowest states are too close to rank with confidence. DFT often gives a metal weak moments that the real one lacks, so this one's may not be real."]}, "run_times": {"this_property": ["Our DFT code, r²SCAN single point with density of states (9 atoms, 9×9×9 k-mesh, 16×16×16 k-mesh for the density of states, spin-polarised): 53 s on 16 vCPUs (AMD EPYC)."]}}